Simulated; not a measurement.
{"material": "Ni(111) on ZrO₂(−111) (baddeleyite structure)", "family": "metal films on oxides and halides", "design": {"metal": "Ni(111)", "substrate": "ZrO2(-111)"}, "interface": "Ni(111) on ZrO₂(−111) (baddeleyite structure)", "metal_structure": "fcc", "model": "A clean film on a clean face, at 0 K. It is strained to a common cell with at least six of its atoms to a layer, and never to a smaller one or a multiple of that, even where the two lattices match, so it usually meets the face at many different sites. The work of adhesion is the work to part them, or twice the metal's surface energy if that is less. The contact angle follows from it by the Young–Dupré equation.", "method": "r²SCAN+rVV10 with PAW at 450 eV, in the DFT code. The learned potential PET-MAD searched for the face's reconstruction and the film's placing, and DFT relaxed the lowest that it found, with the ceramic's lower half held and the film's outer layers rigid. There is no dipole correction. Each material's crystal and surface energy, and an insulator's band edges, were calculated once beforehand, and aren't among this design's timed runs.", "check_against_measurements": {"summary": "The work of adhesion was compared with published wetting, mostly read at second hand (Harding 1970, Ogino 1973, Li 1992, Gladkikh 2015, and others). Nearly all is of liquid drops, whose works were divided by 0.78, the median ratio of the liquids' measured tensions to the calculated surface energies. On 46 pairs, changes were 0.73 J/m² off, against 0.84 for predicting none, but changes of substrate alone were no better than predicting none, and Fe, Co and Ni on silica came out about 1 J/m² too low. So the least change is supported only for a change of metal. A single contact angle, fitted to all pairs, does better, at 0.60. Pairs that reacted in the laboratory were left out, though some are allowed here, such as Ti on MgO. The angle was not scored, and the height and the barrier are unchecked. Three pairs that were found later, on Y₂O₃ and BaTiO₃, were missed by 0.4 to 0.6 J/m², and leave those figures nearly as they are. Only 16 of the listed crystals were compared, so the rest are unchecked, as are films of Sb, Bi and compounds.", "properties": {"work of adhesion": {"bar": "missed, with an error in a change of 0.73 J/m² where at most 0.45 was allowed, and 73% of signs right where 80% were needed", "least_change_taken_as_resolved": "0.8 J/m²"}}, "failed": {"a work of adhesion's change between two substrates": "an error in a change of 0.68 J/m², against a bar of 0.45 and 0.60 for predicting no change"}}, "warnings": ["The pair was screened for reactions by a potential with no spin, which can miss this metal's."], "work_of_adhesion_J_per_m2": 1.5, "work_to_part_J_per_m2": 1.5, "work_to_part_before_sides_relax_J_per_m2": 2.18, "work_to_part_by_PET_MAD_J_per_m2": 1.14, "given_back_as_sides_relax_J_per_m2": {"film": 0.15, "ceramic": 0.54}, "contact_angle_degrees": 113, "metal_surface_energy_J_per_m2": 2.47, "ceramic_surface_energy_mean_of_both_faces_J_per_m2": 1.38, "first_layer_above_highest_ceramic_atom_angstrom": 1.39, "first_layer_to_nearest_ceramic_atom": {"Ni–O": {"least_angstrom": 1.88, "mean_angstrom": 2.31, "film_atoms": 17, "film_atoms_near_the_least": 11, "near_means_within_angstrom": 0.35}, "Ni–Zr": {"least_angstrom": 2.62, "mean_angstrom": 3.0, "film_atoms": 17, "film_atoms_near_the_least": 8, "near_means_within_angstrom": 0.35}}, "in_the_top_angstrom_of_a_cell_of_the_bare_face": "4 O and 1 Zr", "area_angstrom2": 88.7, "film_principal_strains": [0.0426, -0.0381], "angle_as_laid_between_film_shortest_in_plane_bond_and_face_shortest_repeat_degrees": 17.9, "k_mesh": [4, 2, 1], "electron_barrier_with_HSE06_edges_eV": 1.68, "ceramic_HSE06_gap_on_its_mesh_eV": 5.23, "barrier_range_over_the_middle_atoms_eV": 0.77, "barrier_definition": "The bulk's HSE06 conduction edge, lined up on the electrostatic potential at the slab's middle atoms, less the slab's r²SCAN+rVV10 Fermi level. The range is the span of those atoms' line-ups. That span is between single sites of a thin, relaxed slab, and isn't the mean's error. In 173 test designs the innermost atoms alone moved the mean by at most about 0.25 eV.", "bulk_HSE06_and_r2SCAN_edges_seconds_on_16_CPUs": 103, "crystals": ["ZrO₂ is indexed in P21/c, with a = 5.131 Å, b = 5.232 Å, c = 5.290 Å, β = 99.2°, as DFT relaxed it."], "structure_relaxed_by_PET_MAD": {"cell_angstrom": [[6.755, 0.0, 0.0], [-0.245, 13.131, 0.0], [0.0, 0.0, 27.21]], "elements": ["O", "O", "O", "O", "O", "O", "Zr", "Zr", "O", "O", "Zr", "Zr", "Zr", "Zr", "O", "O", "Zr", "Zr", "O", "O", "O", "O", "O", "O", "O", "O", "O", "O", "O", "O", "Zr", "Zr", "O", "O", "Zr", "Zr", "Zr", "Zr", "O", "O", "Zr", "Zr", "O", "O", "O", "O", "O", "O", "O", "O", "O", "O", "O", "O", "Zr", "Zr", "O", "O", "Zr", "Zr", "Zr", "Zr", "O", "O", "Zr", "Zr", "O", "O", "O", "O", "O", "O", "Ni", "Ni", "Ni", "Ni", "Ni", "Ni", "Ni", "Ni", "Ni", "Ni", "Ni", "Ni", "Ni", "Ni", "Ni", "Ni", "Ni", "Ni", "Ni", "Ni", "Ni", "Ni", "Ni", "Ni", "Ni", "Ni", "Ni", "Ni", "Ni", "Ni", "Ni", "Ni", "Ni", "Ni", "Ni", "Ni", "Ni", "Ni", "Ni", "Ni", "Ni", "Ni", "Ni", "Ni", "Ni", "Ni", "Ni", "Ni", "Ni", "Ni", "Ni", "Ni", "Ni", "Ni", "Ni", "Ni", "Ni", "Ni", "Ni", "Ni", "Ni", "Ni", "Ni", "Ni", "Ni", "Ni", "Ni", "Ni"], "positions_angstrom": [[1.728, 1.572, 5.5], [4.982, 8.137, 5.5], [4.702, 2.448, 5.938], [1.202, 9.013, 5.938], [3.224, 5.801, 6.017], [6.479, 12.367, 6.017], [6.711, 1.498, 6.373], [3.211, 8.064, 6.373], [0.113, 3.634, 6.358], [3.368, 10.199, 6.358], [4.855, 4.407, 6.643], [1.355, 10.973, 6.643], [1.436, 5.115, 6.913], [4.691, 11.681, 6.913], [6.225, 6.0, 6.698], [2.725, 12.566, 6.698], [3.099, 1.501, 6.938], [6.354, 8.067, 6.938], [2.896, 3.671, 7.44], [6.15, 10.236, 7.44], [5.1, 0.525, 7.634], [1.6, 7.091, 7.634], [1.13, 1.45, 7.989], [4.385, 8.015, 7.989], [5.102, 4.09, 8.623], [1.602, 10.656, 8.623], [1.15, 4.805, 9.0], [4.405, 11.371, 9.0], [3.37, 1.708, 9.226], [-0.13, 8.273, 9.226], [3.125, 3.917, 9.546], [6.38, 10.483, 9.546], [3.343, 5.962, 9.634], [-0.157, 12.528, 9.634], [4.875, 0.29, 9.808], [1.375, 6.855, 9.808], [1.389, 0.954, 9.969], [4.644, 7.52, 9.969], [6.164, 1.849, 10.178], [2.673, 8.415, 10.165], [6.398, 3.883, 10.216], [2.886, 10.44, 10.266], [6.172, 6.099, 10.56], [2.655, 12.651, 10.559], [1.623, 2.99, 10.78], [4.876, 9.559, 10.826], [4.434, 3.848, 11.129], [0.927, 10.358, 11.191], [1.627, 6.302, 11.822], [4.866, 12.85, 11.817], [1.123, 0.702, 12.153], [4.414, 7.246, 12.174], [6.649, 4.056, 12.337], [3.134, 10.64, 12.437], [6.394, 6.305, 12.687], [2.873, 12.897, 12.674], [3.332, 1.783, 12.661], [6.567, 8.344, 12.967], [1.342, 2.672, 12.969], [4.574, 9.201, 13.055], [4.694, 3.293, 13.085], [1.17, 9.908, 13.218], [2.746, 4.059, 13.568], [5.913, 10.78, 13.569], [2.924, 6.23, 13.42], [6.167, 12.89, 13.39], [6.152, 1.921, 13.721], [2.593, 8.365, 13.643], [4.876, 5.323, 13.751], [1.36, 11.994, 13.795], [0.918, 5.797, 14.252], [4.163, 12.962, 14.35], [6.128, 10.999, 15.603], [8.114, 12.593, 15.651], [7.756, 14.96, 15.711], [7.252, 17.324, 15.679], [6.848, 19.658, 15.827], [6.643, 8.764, 15.771], [10.529, 11.809, 15.787], [10.114, 14.202, 15.676], [9.586, 16.563, 15.503], [9.284, 18.88, 15.967], [8.873, 21.21, 15.572], [8.576, 10.31, 15.851], [5.808, 13.369, 15.915], [5.412, 15.664, 15.576], [11.58, 18.062, 15.636], [11.209, 20.394, 15.778], [11.008, 9.53, 15.776], [5.624, 9.762, 17.733], [7.525, 11.322, 17.711], [7.185, 13.646, 17.74], [6.694, 15.959, 17.674], [6.236, 18.252, 17.726], [5.83, 20.583, 17.754], [9.989, 10.557, 17.754], [9.508, 12.869, 17.725], [9.135, 15.201, 17.65], [8.638, 17.478, 17.744], [8.214, 19.835, 17.785], [8.021, 8.996, 17.74], [5.176, 12.071, 17.765], [11.484, 14.418, 17.749], [11.052, 16.71, 17.576], [10.664, 19.031, 17.783], [10.146, 21.346, 17.724], [5.04, 8.454, 19.708], [6.998, 9.999, 19.708], [6.558, 12.316, 19.708], [6.117, 14.633, 19.708], [5.676, 16.95, 19.708], [5.236, 19.268, 19.708], [9.397, 9.226, 19.708], [8.956, 11.544, 19.708], [8.515, 13.861, 19.708], [8.075, 16.178, 19.708], [7.634, 18.495, 19.708], [7.194, 20.813, 19.708], [11.354, 10.771, 19.708], [10.914, 13.088, 19.708], [10.473, 15.406, 19.708], [10.033, 17.723, 19.708], [9.592, 20.04, 19.708], [6.052, 11.028, 21.71], [8.01, 12.573, 21.71], [7.569, 14.891, 21.71], [7.128, 17.208, 21.71], [6.688, 19.525, 21.71], [6.493, 8.711, 21.71], [10.408, 11.801, 21.71], [9.968, 14.118, 21.71], [9.527, 16.436, 21.71], [9.086, 18.753, 21.71], [8.646, 21.07, 21.71], [8.45, 10.256, 21.71], [5.611, 13.346, 21.71], [5.171, 15.663, 21.71], [11.485, 17.98, 21.71], [11.044, 20.298, 21.71], [10.849, 9.484, 21.71]]}, "structure_relaxed_by_DFT": {"cell_angstrom": [[6.755, 0.0, 0.0], [-0.245, 13.131, 0.0], [0.0, 0.0, 27.21]], "elements": ["O", "O", "O", "O", "O", "O", "Zr", "Zr", "O", "O", "Zr", "Zr", "Zr", "Zr", "O", "O", "Zr", "Zr", "O", "O", "O", "O", "O", "O", "O", "O", "O", "O", "O", "O", "Zr", "Zr", "O", "O", "Zr", "Zr", "Zr", "Zr", "O", "O", "Zr", "Zr", "O", "O", "O", "O", "O", "O", "O", "O", "O", "O", "O", "O", "Zr", "Zr", "O", "O", "Zr", "Zr", "Zr", "Zr", "O", "O", "Zr", "Zr", "O", "O", "O", "O", "O", "O", "Ni", "Ni", "Ni", "Ni", "Ni", "Ni", "Ni", "Ni", "Ni", "Ni", "Ni", "Ni", "Ni", "Ni", "Ni", "Ni", "Ni", "Ni", "Ni", "Ni", "Ni", "Ni", "Ni", "Ni", "Ni", "Ni", "Ni", "Ni", "Ni", "Ni", "Ni", "Ni", "Ni", "Ni", "Ni", "Ni", "Ni", "Ni", "Ni", "Ni", "Ni", "Ni", "Ni", "Ni", "Ni", "Ni", "Ni", "Ni", "Ni", "Ni", "Ni", "Ni", "Ni", "Ni", "Ni", "Ni", "Ni", "Ni", "Ni", "Ni", "Ni", "Ni", "Ni", "Ni", "Ni", "Ni", "Ni", "Ni"], "positions_angstrom": [[1.728, 1.572, 5.5], [4.982, 8.137, 5.5], [4.702, 2.448, 5.938], [1.202, 9.013, 5.938], [3.224, 5.801, 6.017], [6.479, 12.367, 6.017], [6.711, 1.498, 6.373], [3.211, 8.064, 6.373], [0.113, 3.634, 6.358], [3.368, 10.199, 6.358], [4.855, 4.407, 6.643], [1.355, 10.973, 6.643], [1.436, 5.115, 6.913], [4.691, 11.681, 6.913], [6.225, 6.0, 6.698], [2.725, 12.566, 6.698], [3.099, 1.501, 6.938], [6.354, 8.067, 6.938], [2.896, 3.671, 7.44], [6.15, 10.236, 7.44], [5.1, 0.525, 7.634], [1.6, 7.091, 7.634], [1.13, 1.45, 7.989], [4.385, 8.015, 7.989], [5.102, 4.09, 8.623], [1.602, 10.656, 8.623], [1.15, 4.805, 9.0], [4.405, 11.371, 9.0], [3.37, 1.708, 9.226], [-0.13, 8.273, 9.226], [3.125, 3.917, 9.546], [6.38, 10.483, 9.546], [3.343, 5.962, 9.634], [-0.157, 12.528, 9.634], [4.875, 0.29, 9.808], [1.375, 6.855, 9.808], [1.389, 0.954, 9.969], [4.644, 7.52, 9.969], [6.159, 1.848, 10.177], [2.664, 8.416, 10.158], [6.399, 3.886, 10.218], [2.891, 10.44, 10.27], [6.166, 6.096, 10.552], [2.655, 12.648, 10.556], [1.621, 2.99, 10.761], [4.873, 9.557, 10.797], [4.436, 3.851, 11.116], [0.925, 10.368, 11.178], [1.625, 6.285, 11.795], [4.868, 12.813, 11.79], [1.14, 0.701, 12.137], [4.418, 7.253, 12.169], [6.66, 4.048, 12.327], [3.143, 10.618, 12.433], [6.409, 6.301, 12.693], [2.9, 12.897, 12.69], [3.352, 1.776, 12.62], [6.576, 8.348, 12.929], [1.352, 2.667, 12.958], [4.573, 9.199, 13.076], [4.71, 3.281, 13.06], [1.181, 9.89, 13.194], [2.754, 4.049, 13.526], [5.914, 10.776, 13.535], [2.942, 6.217, 13.374], [6.186, 12.875, 13.332], [6.161, 1.902, 13.67], [2.562, 8.33, 13.626], [4.879, 5.299, 13.707], [1.359, 11.977, 13.754], [0.94, 5.783, 14.235], [4.213, 13.0, 14.345], [6.098, 10.999, 15.621], [8.052, 12.6, 15.65], [7.706, 14.953, 15.757], [7.216, 17.308, 15.687], [6.783, 19.636, 15.834], [6.583, 8.753, 15.798], [10.473, 11.793, 15.774], [10.049, 14.195, 15.691], [9.567, 16.541, 15.544], [9.224, 18.877, 15.944], [8.792, 21.194, 15.609], [8.55, 10.31, 15.879], [5.718, 13.367, 15.874], [5.338, 15.688, 15.64], [11.539, 18.059, 15.655], [11.151, 20.396, 15.798], [10.948, 9.528, 15.816], [5.581, 9.767, 17.761], [7.495, 11.324, 17.731], [7.092, 13.64, 17.73], [6.669, 15.969, 17.697], [6.192, 18.26, 17.741], [5.78, 20.588, 17.776], [9.948, 10.554, 17.778], [9.464, 12.864, 17.734], [9.086, 15.189, 17.669], [8.602, 17.49, 17.759], [8.164, 19.831, 17.794], [7.974, 9.0, 17.738], [5.124, 12.077, 17.767], [11.432, 14.414, 17.765], [11.015, 16.713, 17.624], [10.599, 19.04, 17.778], [10.109, 21.35, 17.757], [5.006, 8.465, 19.739], [6.963, 10.01, 19.739], [6.523, 12.327, 19.739], [6.082, 14.644, 19.739], [5.642, 16.961, 19.739], [5.201, 19.279, 19.739], [9.362, 9.237, 19.739], [8.921, 11.554, 19.739], [8.48, 13.872, 19.739], [8.04, 16.189, 19.739], [7.599, 18.506, 19.739], [7.159, 20.824, 19.739], [11.32, 10.782, 19.739], [10.879, 13.099, 19.739], [10.438, 15.417, 19.739], [9.998, 17.734, 19.739], [9.557, 20.051, 19.739], [6.017, 11.039, 21.74], [7.975, 12.584, 21.74], [7.534, 14.902, 21.74], [7.094, 17.219, 21.74], [6.653, 19.536, 21.74], [6.458, 8.722, 21.74], [10.373, 11.812, 21.74], [9.933, 14.129, 21.74], [9.492, 16.446, 21.74], [9.051, 18.764, 21.74], [8.611, 21.081, 21.74], [8.415, 10.267, 21.74], [5.576, 13.357, 21.74], [5.136, 15.674, 21.74], [11.45, 17.991, 21.74], [11.009, 20.309, 21.74], [10.814, 9.494, 21.74]]}, "run_times": ["search of a film's placings with PET-MAD (140 atoms): 124 s on 16 vCPUs (Intel Xeon).", "r²SCAN+rVV10 relaxation of a slab (140 atoms): 789 s on 60 vCPUs (Intel Xeon).", "r²SCAN+rVV10 relaxation of a slab, 4 runs (68 to 72 atoms): 148 to 841 s each on 16 vCPUs (Intel Xeon).", "r²SCAN+rVV10 levels of a slab (140 atoms): 174 s on 60 vCPUs (AMD EPYC)."]}